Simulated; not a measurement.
{"formula": "SrRhAsF", "space_group": "P4/nmm", "property": "orbital make-up of the electronic states", "method": {"name": "r²SCAN, with Löwdin's projections of the states", "program": "our DFT code", "known_error": "In our tests on 61 crystals, our DFT code and VASP agreed within 0.05 eV on a centre and 1 point on a share nine times in ten, but another choice of orbitals often changes a share by 10 to 60% of itself, and typically moves a centre by 0.1 eV, or by 0.3 for an early metal's d and 0.7 for a metal's p."}, "notes": ["Our DFT code projects the states on free atoms' orbitals, made orthogonal by Löwdin's method, and our own script averages over energy, so counts and shares are approximate.", "A shell's centre is the mean energy of the middle 80% of its filled states, over all its element's atoms, and its marks are the means around their 10% and 90% points. Its count includes its share of the bonds, so a formally empty shell has one too.", "What a shell has below the lowest energy that is counted, as in the 2s bands of N, O and F, is left out, so its count can be short.", "Energies are from the Fermi level, and states are counted down to −12 eV, or −17 for As 4s. A shell may have gaps between its marks, so its centre is a mean and needn't be a level. Weight in a distant band can pull a mark far out, and the centre too.", "Densities of states are of both spins, and are converged to about 5%, except beside narrow peaks and in dips. Those at the Fermi level are averaged over about 0.1 eV, so beside a steep edge they take in its tail.", "The rest of the states lies in shells that aren't named, such as most elements' outer s, or in no orbital, as between the atoms. Most metals' empty p shells aren't projected on, so their neighbours' counts and shares take in part of that weight.", "The empty d shell of Sr is projected on for the shares, and not for the counts.", "The d shell of Sr is wide enough to take in part of the neighbours' states, so its weight at the Fermi level can be too high."], "caution": "The crystal's structure or ground state is in some doubt; see the notes after the results.", "values": {"filled_shells": {"Rh 4d": {"electrons_per_atom": 8.2, "centre_eV": -3.32, "lower_mark_eV": -5.4, "upper_mark_eV": -1.5}, "As 4s": {"electrons_per_atom": 1.7, "centre_eV": -12.14, "lower_mark_eV": -12.7, "upper_mark_eV": -7.7}, "As 4p": {"electrons_per_atom": 3.8, "centre_eV": -4.22, "lower_mark_eV": -5.9, "upper_mark_eV": -1.2}, "F 2p": {"electrons_per_atom": 5.8, "centre_eV": -6.99, "lower_mark_eV": -7.5, "upper_mark_eV": -6.4}}, "states_at_the_fermi_level_per_eV_per_atom": 0.33, "mean_states_per_eV_per_atom_in_ranges_from_the_fermi_level": {"−1.5 to 0 eV": 0.2, "−0.3 to 0 eV": 0.36, "0 to 0.3 eV": 0.37, "0 to 1.5 eV": 0.45}, "shares_at_the_fermi_level_percent": {"Rh 4d": 50, "As 4p": 30, "Sr 4d": 12, "F 2p": 1, "the rest": 7}, "states_at_the_fermi_level_per_eV_per_atom_of_its_element": {"Sr 4d": 0.16, "Rh 4d": 0.64, "As 4s": 0.006, "As 4p": 0.4, "F 2p": 0.01}}, "structure": {"origin_choice": 2, "cell": {"a": 4.14, "c": 8.591}, "sites": [["Sr", "2c", 0.25, 0.25, 0.34], ["Rh", "2a", 0.75, 0.25, 0], ["As", "2c", 0.25, 0.25, 0.8482], ["F", "2b", 0.75, 0.25, 0.5]], "relaxed_in": "r²SCAN", "starting_structure": "a calculated one from the Alexandria database"}, "ground_state": {"method": "r²SCAN", "program": "our DFT code", "energy_above_hull_meV_per_atom": 0, "magnetic_order": "ferromagnetic", "kind_of_order_is_decided_in_this_method": false}, "notes_on_the_results": {"notes": ["Within 1.5 eV of the Fermi level the density of states, per eV and atom and averaged over about 0.1 eV, is highest (0.61) at +0.40 eV. It stays above half of that from −0.28 to +1.23 eV. Within 1.5 eV of the Fermi level it is lowest (0.11) at −0.85 eV.", "The remaining notes are on the crystal's structure and ground state.", "The magnetic order is undecided, since the lowest states are too close to rank with confidence. DFT often gives a metal weak moments that the real one lacks, so this one's may not be real."]}, "run_times": {"this_property": ["Our DFT code, r²SCAN single point with density of states, 4 runs (8 atoms, 2,048-point k-mesh for the density of states, spin-polarised): from 30 s (324 k-points) to 57 s (1,183 k-points) on 16 vCPUs (AMD EPYC), summing to 2.8 min.", "Of these, the runs added for the analysis of the shells (methods run: r²SCAN) used 21 vCPU-minutes.", "Of these, the runs added for the analysis of the Fermi level (methods run: r²SCAN) used 24 vCPU-minutes.", "A calculation may also rest on runs that weren't added for it."]}}